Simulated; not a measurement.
{"formula": "VNi2", "space_group": "Immm", "property": "lattice thermal conductivity", "of": {"temperature_K": 600}, "method": {"name": "the phonons' Boltzmann equation with three-phonon, four-phonon and isotope scattering but none by electrons, and wave-like tunnelling between branches, on forces from r²SCAN", "program": "The DFT code, phono3py 4.13 and FourPhonon 1.3, with our own scripts for the force constants", "known_error": "In our test on six metals, against the lattice's part in published calculations that have the electrons' scattering, three came within 15% and three were about 2 to 4 times too high, and four carbides and nitrides that we checked for their high values were 4 to 9 times too high."}, "notes": ["The conductivity is a mean over directions, for the perfect lattice as it is at 0 K, whether or not that survives to this temperature.", "The force constants were fitted to the forces in 114 randomly displaced supercells, without the long-range forces of Born charges, which need a gap.", "In r²SCAN the crystal has no gap, or one of under 0.1 eV. Heat that electrons carry, which is most of a good metal's, is left out, and so is their scattering of phonons. In our test, InAs, InSb and black phosphorus, whose calculated gaps are under 0.1 eV, came within 13% of their measured conductivities. Cu, TiC and θ-TaN came within 15% of the lattice's part in published calculations that have that scattering, but W was 4 times as high. Al was about 2 to 3.5 times as high as published even without it.", "The strongest bonds set the cubic forces' share, which says little of a loosely held atom.", "The carriers' medians are weighted by the heat that each mode carries, and that of the free path needn't be the product of the other two. These medians follow whichever modes still carry the heat, so more scattering can raise them.", "Branches are counted from the lowest at each wavevector.", "The phonons' mesh has 5,474 wavevectors, and a listed mode's share of the heat is that of all its equivalent wavevectors together. The modes nearest Γ also stand for the longer waves that the mesh misses, so their shares, and those of the lowest frequencies, depend on the mesh. The four-phonon rates are sampled at random, so the lifetime and share of a mode that is scattered mostly that way can be far off.", "Tunnelling between branches is in the conductivity, and is left out of the shares of the heat and of the medians. Tunnelling isn't calculated again for any figure in grains, with one isotope or without four-phonon scattering.", "The grains' walls are taken to scatter every phonon.", "The heat capacity and the diffusivity too are the vibrations' alone.", "The supercells' electrons are smeared by 0.2 eV, which weakens any anomaly that comes from the Fermi surface.", "Wavevectors q are in the reciprocal axes of the conventional cell."], "structure": {"cell": {"a": 2.501, "b": 3.534, "c": 7.535}, "sites": [["V", "2a", 0, 0, 0], ["Ni", "4i", 0, 0, 0.3318]], "relaxed_in": "r²SCAN", "starting_structure": "a measured one from the Crystallography Open Database"}, "values": {"conductivity_W_per_m_K": 14, "conductivity_by_axis_W_per_m_K": {"a": 18, "b": 14, "c": 12}, "isotopically_pure_conductivity_W_per_m_K": 15, "conductivity_in_100_nm_grains_W_per_m_K": 12, "lattice_thermal_diffusivity_mm2_per_s": 3.9, "isochoric_heat_capacity_MJ_per_m3_K": 3.65, "heat_carriers": {"median_free_path_nm": 8.8, "median_speed_km_per_s": 2.8, "median_lifetime_ps": 3.2, "percent_of_heat_capacity_that_carries_half_the_heat": 11}, "frequency_below_which_heat_is_carried_cm-1": {"50%": 157, "90%": 239}, "percent_of_heat_by_frequency_cm-1": {"0 to 50": 8, "50 to 100": 15, "100 to 150": 23, "150 to 200": 28, "200 to 250": 18, "250 to 300": 5, "over 300": 2}, "percent_of_heat_by_branch": {"1": 21, "2": 21, "3": 23, "4": 11, "5": 8, "6": 8, "7 to 9": 10}, "modes_that_carry_the_most_heat": [{"branch": 3, "at": "q = (0, 1/17, 0)", "equivalent_wavevectors": 2, "frequency_cm-1": 34, "speed_km_per_s": 6.0, "lifetime_ps": 64, "percent_of_heat": 1.4}, {"branch": 3, "at": "q = (1/23, 0, 1/7)", "equivalent_wavevectors": 4, "frequency_cm-1": 51, "speed_km_per_s": 6.0, "lifetime_ps": 24, "percent_of_heat": 1.0}, {"branch": 3, "at": "q = (1/23, 1/17, 1/7)", "equivalent_wavevectors": 8, "frequency_cm-1": 69, "speed_km_per_s": 6.6, "lifetime_ps": 8.1, "percent_of_heat": 0.7}, {"branch": 3, "at": "q = (0, 0, 1/7)", "equivalent_wavevectors": 2, "frequency_cm-1": 44, "speed_km_per_s": 6.8, "lifetime_ps": 19, "percent_of_heat": 0.6}, {"branch": 3, "at": "q = (0, 1/17, 1/7)", "equivalent_wavevectors": 4, "frequency_cm-1": 61, "speed_km_per_s": 7.1, "lifetime_ps": 8.5, "percent_of_heat": 0.5}, {"branch": 1, "at": "q = (1/23, 1/17, 1/7)", "equivalent_wavevectors": 8, "frequency_cm-1": 27, "speed_km_per_s": 3.7, "lifetime_ps": 17, "percent_of_heat": 0.5}, {"branch": 3, "at": "q = (1/23, 1/17, 2/7)", "equivalent_wavevectors": 8, "frequency_cm-1": 100, "speed_km_per_s": 6.5, "lifetime_ps": 5.7, "percent_of_heat": 0.4}, {"branch": 3, "at": "q = (1/23, 1/17, 0)", "equivalent_wavevectors": 4, "frequency_cm-1": 56, "speed_km_per_s": 6.9, "lifetime_ps": 7.6, "percent_of_heat": 0.4}], "heat_capacity_weighted_anharmonic_linewidth_percent_of_frequency": 1.1, "cubic_forces_at_classical_thermal_displacements_percent_of_harmonic": 20, "four_phonon_percent_of_heat_carrying_phonons_scattering": 18, "tunnelling_percent_of_conductivity": 1}, "ground_state": {"method": "r²SCAN", "program": "dft", "energy_above_hull_meV_per_atom": 0, "magnetic_order": "none"}, "notes_on_the_results": {"notes": ["The conductivity would be 36% higher without four-phonon scattering, and 10% lower in the relaxation-time approximation.", "Our own correction for the longest sound waves, which phono3py's mesh samples poorly, gives 3% of the conductivity.", "A separate calculation of its harmonic spectrum, by frozen waves, found no imaginary mode at its own wavevectors."]}, "run_times": {"this_property": ["Drawing of randomly displaced supercells: 1 s on 4 vCPUs (Intel Xeon).", "r²SCAN single point, 112 runs: from 14 s (18 atoms, 90 k-points) to 2.0 min (30 atoms, 160 k-points) on 16 vCPUs, summing to 71 min.", "r²SCAN single point, 6 runs (18 atoms): from 39 s to 1.7 min (both of those: 72 k-points) on 4 vCPUs, summing to 7.9 min.", "phono3py and FourPhonon, phonon Boltzmann transport with three-phonon scattering and randomly sampled four-phonon processes, after a fit of force constants to given forces (3 atoms, 5,474 three-phonon q-points): 6.3 min on 16 vCPUs (AMD EPYC).", "Together these used 21 vCPU-hours."]}}